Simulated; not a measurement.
{"formula": "CaZrIr", "space_group": "P4/nmm", "property": "optical response and colour of a metal", "method": {"name": "r²SCAN", "program": "dft", "known_error": "In our tests on 21 metals, its reflectance near 633 nm missed the measured one by 4 percentage points in the median, but by 19 to 28 in copper, TiN and AuAl₂, and in an earlier test by 38 in VN."}, "notes": ["The spectrum is that of independent particles, without local fields or spin–orbit coupling. The free electrons' damping isn't calculated, but taken as 0.1 eV. The transitions between bands are smeared by 0.1 eV, and their lifetimes, which would smooth peaks and dips, are left out.", "A reflectance is a flat surface's at normal incidence, and the colour is that of its mirror reflection in daylight. They and ε are means over polarisations. The film is free-standing and has that mean ε, and the sunlight is AM1.5G. The sphere is far smaller than the wavelength, and a value for a range is a mean over photon energy. The dip is the lowest clear local minimum from 390 to 750 nm, and its place is only rough.", "The lowest plasmon is taken as the first energy at which ε₁ rises through zero with an ε₂ under 2, or under 5 if that zero is sharp. The strongest peak of energy loss can lie far higher. Over 8 eV ε₁ often grazes zero, so the plasmon can be many eV wide, and another zero could have counted. Its energy hasn't been tested against measurement."], "structure": {"origin_choice": 2, "cell": {"a": 4.593, "c": 7.023}, "sites": [["Ca", "2c", 0.25, 0.25, 0.3705], ["Zr", "2a", 0.75, 0.25, 0], ["Ir", "2c", 0.25, 0.25, 0.8078]], "relaxed_in": "r²SCAN", "starting_structure": "a calculated one from the Alexandria database"}, "values": {"unscreened_plasma_energy_of_free_electrons_eV": 3.21, "least_unscreened_plasma_energy_over_polarisations_eV": 1.96, "polarisation_of_plasmon_and_onset": "across c", "lowest_plasmon_eV": 12.56, "interband_onset_eV": null, "reflectance_percent": {"450 nm": 31, "550 nm": 38, "633 nm": 47, "650 nm": 50}, "permittivity_at_633_nm": {"ε1": -1.1, "ε2": 11}, "dip_in_reflectance": {"wavelength_nm": 440, "reflectance_percent": 30}, "interband_ε2": {"0.5 eV": 11, "0.75 eV": 14, "1 eV": 16, "1.25 eV": 23, "1.5 eV": 26, "2 eV": 11, "3 eV": 8.0, "5 eV": 10}, "plasmonic_quality_−ε1/ε2_at_633_nm": 0.1, "colour_CIELAB": {"L*": 70, "a*": 3, "b*": 9, "C*": 10}, "sunlight_absorbed_by_an_opaque_piece_percent": 52, "daylight_through_a_10_nm_film_percent": 41, "width_of_hyperbolic_range_eV": 0.0, "absorption_of_a_small_sphere_in_water_um2_per_um3": {"400 to 700 nm": 19, "700 to 1350 nm": 5.6}, "mean_interband_ε2_from_800_to_2500_nm": 18}, "ground_state": {"method": "r²SCAN", "program": "dft", "energy_above_hull_meV_per_atom": 18, "magnetic_order": "none"}, "notes_on_the_results": {"notes": ["The free electrons' plasma energy is 3.21 eV (3.7 across c and 2.0 along c). The plasmon is given for light polarised across c, where the crystal conducts best. That polarisation's ε₁ first rises through zero at 0.87 eV, but with an ε₂ of 14 that is too damped to count as a plasmon. The lowest zero that is sharp, or has little loss, is the plasmon at 12.56 eV.", "Up to 8 eV, the mean ε₂ of the transitions between bands has local peaks of 26 at 1.4 eV and 14 at 4.2 eV. For light polarised across c, the ε₂ of the transitions between bands is already over 1 at 0.3 eV, the lowest energy that is looked at, so no onset is given. A clear window, in which it stays under 1 just above the plasmon, is looked for only where the plasmon lies under 5 eV.", "At 633 nm, depending on the polarisation, it reflects 46% across c and 49% along c, a contrast of 3 points.", "Between 0.5 and 5 eV, a small sphere of it in water absorbs with its most prominent peak at 3.72 eV, where its cross-section for each volume is 27 μm² per μm³ and ε is 2.2 + 6.1i for the polarisation that absorbs most. By 5 eV that cross-section has risen further, to 49. The sphere's plasmon needs ε₁ near −3.5 and a small ε₂.", "From 4.54 eV to 5.31 eV, ε₁ is negative for one polarisation and positive for another, and that is the widest of several such stretches. But to count as hyperbolic it has to be larger in size than ε₂ in both, and no such range is 0.05 eV wide. Within that stretch it comes nearest at 4.79 eV, where ε is −1.6 + 14i across c and 1.1 + 11i along c."]}, "run_times": {"this_property": ["r²SCAN single point with independent-particle optics (6 atoms, 384 k-points, 72 empty bands): 8.4 min on 4 vCPUs (AMD EPYC)."]}}